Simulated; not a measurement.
{"formula": "C11H17N5S2", "space_group": "P-1", "property": "band gap", "method": {"name": "HSE06, without phonons or spin–orbit coupling, but for the values that name the coupling", "program": "dft", "known_error": ""}, "notes": ["HSE06's band edges were sought on its k-mesh, at points where the ground state's bands lie at or near their edges, and where its own levels pointed to a narrower gap. So a place that symmetry doesn't fix is usually taken from those bands, and is only rough.", "Coordinates of k are in the reciprocal axes of the conventional cell."], "structure": {"cell": {"a": 7.833, "b": 8.142, "c": 11.668, "alpha": 86.84, "beta": 77.69, "gamma": 65.51}, "sites": [["C", "2i", 0.1149, 0.1334, 0.1319], ["C", "2i", 0.1225, 0.5034, 0.1888], ["C", "2i", 0.125, 0.2815, 0.0493], ["C", "2i", 0.1547, 0.6752, 0.18], ["C", "2i", 0.2172, 0.9095, 0.4066], ["C", "2i", 0.2456, 0.4611, 0.5159], ["C", "2i", 0.2551, 0.2751, 0.5288], ["C", "2i", 0.288, 0.0016, 0.588], ["C", "2i", 0.2981, 0.1595, 0.6216], ["C", "2i", 0.3644, 0.7816, 0.7307], ["C", "2i", 0.3668, 0.6082, 0.7628], ["H", "2i", 0.0298, 0.4643, 0.8031], ["H", "2i", -0.02, 0.38, 0.0458], ["H", "2i", 0.0511, 0.1875, 0.222], ["H", "2i", 0.026, 0.0743, 0.1055], ["H", "2i", 0.0691, 0.7623, 0.2576], ["H", "2i", 0.1097, 0.7484, 0.1028], ["H", "2i", 0.191, 0.8063, 0.461], ["H", "2i", 0.1209, 0.5586, 0.5755], ["H", "2i", 0.1645, 0.4293, 0.2669], ["H", "2i", 0.096, 0.985, 0.3658], ["H", "2i", 0.1984, 0.2262, 0.9604], ["H", "2i", 0.2348, 0.5033, 0.4264], ["H", "2i", 0.2569, 0.0254, 0.1302], ["H", "2i", 0.3047, 0.648, 0.174], ["H", "2i", 0.3296, 0.1878, 0.7017], ["H", "2i", 0.3464, 0.846, 0.3384], ["H", "2i", 0.3731, 0.4676, 0.535], ["N", "2i", 0.2203, 0.1963, 0.4433], ["N", "2i", 0.2239, 0.3837, 0.0836], ["N", "2i", 0.2388, 0.0333, 0.4803], ["N", "2i", 0.309, 0.8396, 0.6342], ["N", "2i", 0.3627, 0.4696, 0.7859], ["S", "2i", 0.4229, 0.8968, 0.8298], ["S", "2i", 0.4589, 0.2992, 0.0476]], "relaxed_in": "r²SCAN+rVV10", "starting_structure": "a measured one from the Crystallography Open Database"}, "values": {"band_gap_eV": 3.12, "gap_type": "indirect", "valence_top_at": "Γ", "conduction_bottom_at": "near k = (0.01, 0.35, −0.3)", "least_direct_gap_eV": 3.17, "least_direct_gap_at": "Γ", "band_gap_with_spin_orbit_eV": 3.12}, "ground_state": {"method": "r²SCAN+rVV10", "program": "dft", "energy_above_hull_meV_per_atom": 237, "band_gap_eV": 2.38, "magnetic_order": "none"}, "notes_on_the_results": {"notes": ["Spin–orbit coupling doesn't change the gap in r²SCAN on this structure, and so is taken not to change HSE06's."]}, "run_times": {"this_property": ["HSE06 single point with band energies (70 atoms, 18 k-points, bands at 7 k-points): 31 s on 32 vCPUs (AMD EPYC).", "r²SCAN single point, 2 runs (70 atoms): 11 s (18 k-points) and 21 s (75 k-points) on 16 vCPUs (AMD EPYC).", "r²SCAN single point with band energies, 3 runs (70 atoms, 18 k-points): from 10 s (bands at 15 k-points) to 23 s (bands at 95 k-points) on 16 vCPUs (AMD EPYC), summing to 46 s.", "r²SCAN+SOC single point with band energies (70 atoms, 18 k-points, with a search for the band edges over many further k-points): 34 s on 16 vCPUs (AMD EPYC).", "Together these used 46 vCPU-minutes.", "Of these, the runs added for a study of the band edges with spin–orbit coupling (methods run: r²SCAN, r²SCAN+SOC) used 30 vCPU-minutes.", "A calculation may also rest on runs that weren't added for it."]}}